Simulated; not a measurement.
{"formula": "AmSI", "space_group": "R-3m", "property": "magnetic ground state among collinear orders", "method": {"name": "r²SCAN+rVV10", "program": "dft", "known_error": "On compounds of Ce, Yb and the actinides in our tests, it told rightly whether a magnet has a net moment or is an antiferromagnet in 29 of 41, and gave moments to 30 of 43 that have no magnetic order."}, "notes": ["The moments are spins alone, and a site's is that within a sphere whose radius is about 0.4 of its atom's shortest bond.", "The values with spin–orbit coupling rest on a further run, with no atom moved and the spins started along c. All the others leave it out.", "Nearly all the compounds of Am from which the hull is built are copies of like elements' compounds, so a missing competing phase is likelier than usual.", "A partly filled 5f shell has several states in r²SCAN, and a calculation can end in one that is up to 0.1 eV per atom above the lowest, with another gap and another ranking of the magnetic orders. In our tests against measurement, r²SCAN bound trivalent americium too weakly, by about 0.8 eV for each Am atom, and tetravalent by 0.4. So it can make americium divalent where it really isn't.", "The moments on americium are the spins alone, without the orbital moment. In trivalent americium, the usual kind, the orbital moment cancels the spin, so americium may really have no moment.", "r²SCAN puts the filled 5f levels of americium too high and the empty ones too low, so the real gap may be much wider than r²SCAN's.", "The ground state's two gaps alone don't show whether spin–orbit coupling has inverted the bands."], "caution": "Some of these results are doubtful; see the notes after them.", "values": {"magnetic_order": "ferromagnetic", "kind_of_order_is_decided_in_this_method": false, "net_moment_μB_per_formula_unit": 6.0, "magnetisation_T": 0.72, "site_moments_μB": {"Am": 5.85, "S": -0.13, "I": -0.08}, "with_spin_orbit": {"sizes_of_spin_moments_μB": {"Am": 5.64}, "net_spin_moment_μB_per_formula_unit": 5.85}, "without_it_on_the_same_k_points": {"sizes_of_spin_moments_μB": {"Am": 5.85}, "net_spin_moment_μB_per_formula_unit": 6.0}, "list_of_orders": [{"order": "parallel spins", "energy_meV_per_magnetic_atom": 0}, {"order": "spins opposed in none of the Am–Am pairs at 4.46 Å and all at 7.17 Å", "energy_meV_per_magnetic_atom": 0.1}, {"order": "spins opposed in all of the Am–Am pairs at 4.46 Å and all at 7.17 Å", "energy_meV_per_magnetic_atom": 11.3}, {"order": "spins opposed in all of the Am–Am pairs at 4.46 Å and none at 7.17 Å", "energy_meV_per_magnetic_atom": 11.7}]}, "structure": {"cell": {"a": 4.569, "c": 32.29}, "sites": [["Am", "6c", 0, 0, 0.111], ["S", "6c", 0, 0, 0.1983], ["I", "6c", 0, 0, 0.3839]], "relaxed_in": "r²SCAN+rVV10", "starting_structure": "a guess, made by putting other elements into another crystal's structure, with its cell estimated from like compounds, by learned potentials and a fit to DFT's volumes"}, "ground_state": {"method": "r²SCAN+rVV10", "program": "dft", "energy_above_hull_meV_per_atom": 8}, "notes_on_the_results": {"notes": ["By their coarse meshes of k-points, the list's energies can be several meV off.", "The magnetic order is undecided, since the lowest states are too close to rank with confidence. One of them has opposed spins and no net moment, and the values are for another.", "This is the lowest state found from nine collinear starts. The list's distances and energies, per Am, are from rougher runs with fewer k-points, on the structure relaxed from parallel spins. With the two compared states relaxed and with the full k-points, the best other state lies 0.1 meV per Am higher. The gap depends on the order: in r²SCAN+rVV10 and on the same k-points, another state, with opposed spins and no net moment, has a gap of 0.20 eV. The list leaves out further states, from +16.2 up."]}}